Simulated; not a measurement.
{"formula": "MgNH", "space_group": "P6/m", "property": "phonon spectrum", "method": {"name": "harmonic phonons by finite displacements in r²SCAN", "program": "The DFT code for the forces and phonopy 4.13 for the interpolation, with our own scripts for the force constants and sums", "known_error": "In our tests of r²SCAN on insulators without moments, the highest optical frequency at Γ, without any longitudinal shift, was typically 1.3% from the measured one (91 crystals) and the entropy at 298 K 1.2% (62), with nine in ten within about 6 and 4%, but one soft polar mode was 30% too low."}, "notes": ["The force constants are from frozen waves at 4 distinct wavevectors, on a superlattice that is at least 7 Å across.", "The LO–TO splitting is from Born charges and ε∞ found by perturbation theory with r²SCAN.", "On a superlattice under 10 Å across the displacements may be off by 5% or more, since it has few of the long waves on which they rest.", "The sums over the modes are given whether or not the crystal survives to each temperature, and leave out anharmonicity and thermal expansion.", "An instability between the calculated wavevectors could be missed, as could a weak one to a uniform strain.", "The Debye temperature is that of a Debye spectrum with the same mean frequency, and can lie far from the usual one, which rests on the sound waves.", "The dispersion's lines are in the reciprocal axes of the conventional cell, and run from Γ up to the wave that doubles the primitive cell. A point with * is interpolated, which is least sure for the lowest branches, and can make a real mode imaginary. At ζ = 0 the longitudinal modes have their shift for that direction. On a superlattice under 10 Å across, a low mode with * can be off by half or more, as one was in our test of HfVGe. Only the lowest and the highest modes are listed, and … stands for the rest.", "The remaining notes are on the crystal's structure and ground state.", "A real form can lie above another if it is made at high pressure or temperature. DFT can also misrank two forms, as r²SCAN puts rutile above anatase, and hcp Co above bcc.", "The gap in r²SCAN is typically 20 to 30% too narrow, by our tests."], "caution": "The crystal's structure or ground state is in some doubt; see the notes after the results.", "structure": {"cell": {"a": 11.551, "c": 3.683}, "sites": [["Mg", "6j", 0.0709, 0.4269, 0], ["Mg", "6k", 0.1342, 0.7181, 0.5], ["N", "6j", 0.1376, 0.632, 0], ["N", "6k", 0.0756, 0.3459, 0.5], ["H", "6j", 0.2377, 0.6649, 0], ["H", "6k", 0.0571, 0.2493, 0.5]], "relaxed_in": "r²SCAN", "starting_structure": "a measured one from the Crystallography Open Database"}, "values": {"has_imaginary_modes": false, "highest_frequency_cm-1": 3463, "optical_frequencies_at_gamma_cm-1": [82, 82, 101, 121, 121, 124, 124, 136, 136, 147, 170, 190, 217, 217, 220, 225, 229, 243, 252, 252, 256, 256, 259, 259, 278, 278, 310, 310, 326, 326, 330, 330, 337, 375, 389, 389, 394, 394, 397, 397, 426, 426, 431, 431, 450, 462, 463, 463, 478, 487, 487, 487, 489, 491, 491, 492, 498, 502, 513, 513, 513, 513, 516, 518, 518, 532, 532, 538, 562, 563, 567, 573, 573, 580, 580, 581, 581, 581, 582, 600, 600, 602, 614, 698, 698, 728, 744, 744, 789, 789, 849, 849, 865, 3376, 3378, 3378, 3383, 3383, 3385, 3440, 3440, 3441, 3441, 3460, 3463], "frequencies_at_zone_boundary_cm-1": {"M": [45, 47, 54, 72, 88, 91, 91, 116, 117, 126, 147, 151, 155, 179, 185, 211, 213, 215, 230, 239, 241, 241, 250, 252, 252, 259, 260, 285, 296, 300, 309, 315, 328, 334, 339, 345, 383, 389, 390, 391, 392, 398, 400, 422, 428, 438, 440, 462, 463, 468, 480, 482, 483, 487, 487, 488, 492, 494, 500, 503, 506, 507, 510, 515, 516, 517, 521, 521, 525, 531, 555, 556, 569, 570, 570, 574, 579, 580, 581, 585, 596, 602, 602, 603, 612, 617, 704, 720, 725, 729, 738, 792, 806, 846, 848, 868, 3376, 3378, 3378, 3383, 3383, 3386, 3440, 3440, 3440, 3440, 3461, 3462], "A": [94, 94, 112, 112, 120, 120, 131, 140, 176, 189, 195, 195, 209, 209, 229, 239, 241, 243, 243, 250, 250, 267, 267, 295, 304, 304, 318, 321, 321, 325, 334, 334, 339, 352, 354, 354, 408, 408, 419, 419, 419, 427, 427, 432, 432, 438, 439, 442, 461, 469, 470, 475, 475, 480, 480, 482, 482, 488, 488, 506, 507, 507, 519, 519, 520, 520, 521, 523, 523, 528, 530, 535, 537, 537, 541, 548, 553, 553, 636, 651, 651, 662, 662, 669, 702, 712, 712, 715, 715, 722, 740, 769, 769, 830, 830, 854, 3375, 3377, 3377, 3382, 3382, 3384, 3439, 3439, 3440, 3440, 3460, 3461], "L": [99, 100, 115, 116, 121, 129, 133, 144, 145, 163, 166, 193, 222, 230, 236, 236, 238, 249, 252, 257, 264, 265, 267, 275, 306, 309, 316, 320, 321, 329, 338, 338, 344, 344, 347, 354, 406, 411, 420, 420, 424, 426, 431, 433, 436, 437, 442, 446, 451, 454, 468, 472, 478, 479, 480, 482, 487, 487, 494, 505, 509, 510, 510, 513, 514, 519, 521, 523, 525, 525, 531, 537, 538, 541, 543, 548, 551, 554, 632, 646, 658, 675, 680, 681, 690, 695, 700, 701, 723, 727, 738, 769, 779, 829, 834, 853, 3375, 3377, 3378, 3382, 3382, 3384, 3439, 3439, 3439, 3440, 3460, 3461]}, "dispersion_cm-1": {"(ζ, 0, 0)": {"ζ = 0": [0, 0, 0, 82, 82, 101, 121, 121, 124, 124, 136, 146, 147, 170, 190, 217, 217, 220, 225, 229, 243, "…", 3439, 3439, 3441, 3441, 3460, 3463], "ζ = 1/4*": [20, 29, 53, 74, 82, 87, 111, 118, 125, 129, 133, 146, 165, 171, 184, "…", 3440, 3440, 3441, 3461, 3462], "ζ = 1/2": [45, 47, 54, 72, 88, 91, 91, 116, 117, 126, 147, 151, 155, 179, 185, "…", 3440, 3440, 3440, 3461, 3462]}, "(ζ, ζ, 0)": {"ζ = 0": [0, 0, 0, 82, 82, 101, 121, 121, 124, 124, 136, 146, 147, 170, 190, 217, 217, 220, 225, 229, 243, "…", 3439, 3439, 3441, 3441, 3460, 3463], "ζ = 1/3*": [51, 60, 60, 66, 66, 79, 101, 129, 132, 132, 137, 137, 147, 186, 186, 210, 210, 215, 237, 237, 243, 244, 244, "…", 3386, 3439, 3440, 3440, 3440, 3462, 3462], "ζ = 1/2": [45, 47, 54, 72, 88, 91, 91, 116, 117, 126, 147, 151, 155, 179, 185, "…", 3440, 3440, 3440, 3461, 3462]}, "(0, 0, ζ)": {"ζ = 0": [0, 0, 0, 82, 82, 101, 121, 121, 124, 124, 136, 136, 147, 170, 190, 217, 217, 220, 225, 229, 243, 252, 252, "…", 3385, 3439, 3439, 3441, 3441, 3460, 3463], "ζ = 1/4*": [74, 74, 94, 94, 101, 101, 116, 138, 156, 176, 186, 186, 194, 194, 203, 222, 229, 229, 236, 240, 240, 243, 243, "…", 3385, 3439, 3439, 3440, 3440, 3460, 3462], "ζ = 1/2": [94, 94, 112, 112, 120, 120, 131, 140, 176, 189, 195, 195, 209, 209, 229, 239, 241, 243, 243, 250, 250, 267, 267, "…", 3384, 3439, 3439, 3440, 3440, 3460, 3461]}}, "density_of_states": {"bin_width_cm-1": 200, "percent_of_modes": [12, 23, 38, 13, 3, 0, 0, 0, 0, 0, 0, 0, 0, 0, 0, 0, 6, 6]}, "mean_frequency_cm-1": 761, "mean_frequency_by_element_cm-1": {"Mg": 318, "N": 490, "H": 1475}, "debye_temperature_of_the_mean_frequency_K": 1460, "widest_gap_cm-1": 2507, "branch_groups": [{"branches": 91, "range_cm-1": [0, 744], "kinetic_energy_percent": {"Mg": 39, "N": 38, "H": 22}}, {"branches": 2, "range_cm-1": [769, 806], "kinetic_energy_percent": {"H": 91}}, {"branches": 3, "range_cm-1": [829, 868], "kinetic_energy_percent": {"H": 93}}, {"branches": 6, "range_cm-1": [3375, 3386], "kinetic_energy_percent": {"H": 94}}, {"branches": 4, "range_cm-1": [3439, 3441], "kinetic_energy_percent": {"H": 93}}, {"branches": 2, "range_cm-1": [3460, 3463], "kinetic_energy_percent": {"H": 94}}], "zero_point_energy_meV_per_atom": 141.5, "vibrational_free_energy_meV_per_atom": {"50 K": 141, "100 K": 141, "200 K": 135, "298 K": 125, "600 K": 63, "1000 K": -68}, "vibrational_entropy_J_per_K_mol_atoms": {"50 K": 0.6, "100 K": 2.5, "200 K": 7.8, "298 K": 13.1, "600 K": 25.7, "1000 K": 36.5}, "isochoric_heat_capacity_J_per_K_mol_atoms": {"50 K": 1.4, "100 K": 4.5, "200 K": 11.2, "298 K": 15.4, "600 K": 20.1, "1000 K": 21.9}, "isochoric_specific_heat_at_298_K_J_per_g_K": 1.18, "mean_on_site_force_constant_N_per_m": {"Mg": 180, "N": 371, "H": 232}, "rms_displacement_along_one_axis_at_298_K_Å": {"Mg": 0.103, "N": 0.1, "H": 0.212}, "rms_displacement_along_one_axis_at_0_K_Å": {"Mg": 0.056, "N": 0.06, "H": 0.159}, "rms_displacement_by_axis_at_298_K_Å": {"Mg": {"c": 0.092, "perpendicular to c": 0.108}, "N": {"c": 0.096, "perpendicular to c": 0.102}, "H": {"c": 0.282, "perpendicular to c": 0.167}}}, "ground_state": {"method": "r²SCAN", "program": "dft", "energy_above_hull_meV_per_atom": 6, "magnetic_order": "none"}, "notes_on_the_results": {"notes": ["The optical frequencies at Γ are without the shift of the longitudinal modes, which takes none above the highest.", "The zone's boundary is listed only where a wave doubles the cell. The softest mode there has 61% of its kinetic energy on Mg and 32% on N, and moves the atoms mostly along c. H moves furthest.", "The remaining notes are on the crystal's structure and ground state.", "The crystal lies 6 meV per atom above another structure of this formula, one from our own calculations in space group Pnma."]}, "run_times": {"this_property": ["r²SCAN single point, 97 runs: from 12 s (36 atoms, 96 k-points) to 1.7 min (72 atoms, 48 k-points) on 16 vCPUs, summing to 94 min.", "r²SCAN DFPT permittivity and Born charges with their ground state (36 atoms, 72 k-points, further k-points of its own for the field's response): 27 s on 16 vCPUs (AMD EPYC).", "phonopy, phonon spectrum and thermal properties from given force constants (36 atoms): 15 s on 4 vCPUs (AMD EPYC).", "phonopy, phonon density of states from given force constants (36 atoms): 8 s on 4 vCPUs (AMD EPYC).", "phonopy, phonon dispersion from given force constants (36 atoms): 3 s on 4 vCPUs (AMD EPYC).", "Together these used 25 vCPU-hours."]}}